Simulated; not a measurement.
{"formula": "TaGa2Al", "space_group": "I-4m2", "property": "orbital make-up of the electronic states", "method": {"name": "r²SCAN, with Löwdin's projections of the states", "program": "our DFT code", "known_error": "In our tests on 61 crystals, our DFT code and VASP agreed within 0.05 eV on a centre and 1 point on a share nine times in ten, but another choice of orbitals often changes a share by 10 to 60% of itself, and typically moves a centre by 0.1 eV, or by 0.3 for an early metal's d and 0.7 for a metal's p."}, "notes": ["Our DFT code projects the states on free atoms' orbitals, made orthogonal by Löwdin's method, and our own script averages over energy, so counts and shares are approximate.", "A shell's centre is the mean energy of the middle 80% of its filled states, over all its element's atoms, and its marks are the means around their 10% and 90% points. Its count includes its share of the bonds, so a formally empty shell has one too.", "Energies are from the Fermi level, and states are counted down to −17 eV. A shell may have gaps between its marks, so its centre is a mean and needn't be a level. Weight in a distant band can pull a mark far out, and the centre too.", "Densities of states are of both spins, and are converged to about 5%, except beside narrow peaks and in dips. Those at the Fermi level are averaged over about 0.1 eV, so beside a steep edge they take in its tail.", "The rest of the states lies in shells that aren't named, such as most elements' outer s, or in no orbital, as between the atoms. Most metals' empty p shells aren't projected on, so their neighbours' counts and shares take in part of that weight.", "These states are calculated without spin–orbit coupling, which would split Ta 5d."], "values": {"filled_shells": {"Ta 5d": {"electrons_per_atom": 4.4, "centre_eV": -2.8, "lower_mark_eV": -6.7, "upper_mark_eV": -0.8}, "Ga 4s": {"electrons_per_atom": 1.0, "centre_eV": -7.32, "lower_mark_eV": -10.9, "upper_mark_eV": -3.1}, "Ga 4p": {"electrons_per_atom": 2.1, "centre_eV": -4.62, "lower_mark_eV": -9.3, "upper_mark_eV": -1.8}, "Al 3p": {"electrons_per_atom": 2.0, "centre_eV": -4.75, "lower_mark_eV": -9.9, "upper_mark_eV": -1.7}}, "states_at_the_fermi_level_per_eV_per_atom": 0.14, "mean_states_per_eV_per_atom_in_ranges_from_the_fermi_level": {"−1.5 to 0 eV": 0.23, "−0.3 to 0 eV": 0.14, "0 to 0.3 eV": 0.1, "0 to 1.5 eV": 0.4}, "shares_at_the_fermi_level_percent": {"Ta 5d": 80, "Ga 4p": 11, "Al 3p": 5, "the rest": 4}, "states_at_the_fermi_level_per_eV_per_atom_of_its_element": {"Ta 5d": 0.44, "Ga 4s": 0.001, "Ga 4p": 0.03, "Al 3p": 0.028}}, "structure": {"cell": {"a": 3.792, "c": 8.642}, "sites": [["Ta", "2a", 0, 0, 0], ["Ga", "2b", 0, 0, 0.5], ["Ga", "2c", 0, 0.5, 0.25], ["Al", "2d", 0, 0.5, 0.75]], "relaxed_in": "r²SCAN", "starting_structure": "a calculated one from the Alexandria database"}, "ground_state": {"method": "r²SCAN", "program": "our DFT code", "energy_above_hull_meV_per_atom": 0, "magnetic_order": "none"}, "notes_on_the_results": {"notes": ["Within 1.5 eV of the Fermi level the density of states, per eV and atom and averaged over about 0.1 eV, is highest (0.64) at +1.40 eV. Within 1.5 eV of the Fermi level it is lowest (0.093) at +0.15 eV."]}, "run_times": {"this_property": ["Our DFT code, r²SCAN single point with density of states (4 atoms, 10×10×10 k-mesh, 19×19×19 k-mesh for the density of states): 30 s on 4 vCPUs (AMD EPYC)."]}}